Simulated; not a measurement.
{"series": "Steps on Co(10-10)", "what_changes": "the step's direction", "about": "These values are gathered from the members' own records, and the series may have further members that aren't given here. A pair of members is compared in the methods that have both. The methods disagree on it if two put it in opposite orders, each by more than any stated margin, and it's otherwise too close to tell if one is within that margin. Signs are counted likewise. A percentage is null where the mean size is within the margin. Agreement between methods doesn't show that they're right.", "quantities": [{"quantity": "the step's energy with the widest terraces calculated, in meV/Å", "methods_and_checks": ["Single points in VASP on PBEsol's structures, each stretched to the method's own bulk lattice, at 0 K and with no reconstruction. The slabs are about 18 Å thick, with 0.3 eV of smearing. The method missed our check against eight measured ratios of step energies, with a median error of 14% in r²SCAN+rVV10. For cobalt, r²SCAN+rVV10 may be unreliable. Unlike PBEsol, RPBE and the LDA, it puts the fcc crystal below the hcp one in our runs, and its energies of steps on fcc Co(100) are 53 to 71% above PBEsol's."], "members": [{"member": "the step along [-12-10]", "r²SCAN+rVV10": 131.8, "PBEsol": 130.5, "RPBE": 106.4, "LDA": 137.6}, {"member": "the step along [0001]", "r²SCAN+rVV10": 123.8, "PBEsol": 159.1, "RPBE": 119.4, "LDA": 178.8}], "agreement": {"margin": 3.0, "all methods": {"on_each_member's_sign": {"agree": 2, "disagree": 0}, "on_each_pair's_order": {"agree": 0, "disagree": 1}}, "PBEsol against r²SCAN+rVV10": {"on_each_member's_sign": {"agree": 2, "disagree": 0}, "on_each_pair's_order": {"agree": 0, "disagree": 1}, "mean_difference": 17.0, "mean_absolute_difference_as_percent_of_the_mean_size": 14.3, "mean_absolute_difference_in_changes_between_members_as_percent_of_their_mean_size": 457.5}, "RPBE against r²SCAN+rVV10": {"on_each_member's_sign": {"agree": 2, "disagree": 0}, "on_each_pair's_order": {"agree": 0, "disagree": 1}, "mean_difference": -14.9, "mean_absolute_difference_as_percent_of_the_mean_size": 11.7, "mean_absolute_difference_in_changes_between_members_as_percent_of_their_mean_size": 262.5}, "LDA against r²SCAN+rVV10": {"on_each_member's_sign": {"agree": 2, "disagree": 0}, "on_each_pair's_order": {"agree": 0, "disagree": 1}, "mean_difference": 30.4, "mean_absolute_difference_as_percent_of_the_mean_size": 23.8, "mean_absolute_difference_in_changes_between_members_as_percent_of_their_mean_size": 615.0}}}]}